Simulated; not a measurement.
{"formula": "NbAs", "space_group": "I4_1md", "property": "dilute substitutional solute", "of": {"solute": "S"}, "method": {"name": "r²SCAN supercell, relaxed in a fixed cell and corrected for its strain", "program": "our DFT code", "known_error": "In pure non-magnetic metals, plain r²SCAN missed 22 measured heats of solution by 0.13 eV on average and up to 0.5, 32 changes of volume by 0.6 Å³ and up to 3.8, with transition metals' the worst, and 18 bindings with a vacancy by 0.07 eV and up to 0.2, and all three heats at saturation were 0.3 to 0.7 eV too high; no compound was checked."}, "notes": ["One atom of S took the place of one of As or Nb in a supercell of 48 atoms that repeats every 9.8 Å, and the atoms were relaxed in the fixed cell. Each of two unlike sites was calculated.", "No site between the atoms was calculated. Each relaxation kept its starting symmetry, so a lower form with less would have been missed. Zero-point motion and the entropy of vibrations are left out."], "caution": "Some of these results are doubtful; see the notes after them.", "structure": {"cell": {"a": 3.458, "c": 11.763}, "sites": [["Nb", "4a", 0, 0, 0], ["As", "4a", 0, 0, 0.4178]], "relaxed_in": "r²SCAN", "starting_structure": "a measured one from the Crystallography Open Database"}, "values": {"replaces": "As", "heat_of_solution_from_its_element_eV": -1.88, "chemical_potential_of_the_replaced_atom_for_that_heat_from_its_element_eV": -1.25, "heat_of_solution_at_saturation_eV": 0.15, "change_of_volume_Å3_per_solute_atom": -3.9}, "ground_state": {"method": "r²SCAN", "program": "our DFT code", "energy_above_hull_meV_per_atom": 0, "magnetic_order": "none"}, "notes_on_the_results": {"notes": ["Its heat of solution on As is −1.88 eV, counted from orthorhombic S₈ (space group Fddd), so dissolving it gives off heat. That is for the growth of the host that favours the solute most, with a chemical potential, counted from the element at 0 K, of −1.25 eV for As, in equilibrium with solid Nb₂As (structure by analogy). It would be 2.48 eV on Nb, in the growth that favours each. So those differences aren't site preferences. In a growth in which the host is poorest in As, the S prefers the site of As to that of Nb by 5.38 eV. In a growth in which the host is poorest in Nb, the S prefers the site of As to that of Nb by 3.35 eV. At saturation the heat on As is 0.15 eV, with chemical potentials, counted from the elements at 0 K, of −2.03 eV for S and −1.25 eV for As, in equilibrium with solid Nb₂As (structure by analogy) and solid Nb₃S₄ from the Materials Project. That heat depends on how stable solid Nb₂As really is, for which only a predicted structure was used. The higher that is, the less dissolves.", "Relaxing moves the nearest atoms: 6 Nb by 0.04 Å inwards on average. By the cell's stress and the host's bulk modulus, each atom of S would shrink the crystal by 3.9 Å³, or 22% of a mean atom's volume. No moment was put on the solute.", "Only the neutral solute was calculated. The host's bands only touch or overlap slightly, so the real crystal may have a gap, and a charged solute may then cost less.", "The remaining notes are on the crystal's structure and ground state.", "Only estimates put some other structures of this formula higher, so one may still be lower. They rest partly on a stored DFT result in ABINIT's r²SCAN, shifted by a fit to the scale of our DFT code's r²SCAN, and partly on a structure that a learned potential relaxed, and DFT didn't.", "The ground state's bands, in r²SCAN, touch or overlap only slightly, and that functional can close a real gap."]}, "run_times": {"this_property": ["Choice of a supercell: 3 s on 16 vCPUs (AMD EPYC).", "Our DFT code, r²SCAN single point, 7 runs: from 20 s (4 atoms, 2,304 k-points) to 2.4 min (48 atoms, 3×3×3 k-mesh, spin-polarised) on 16 vCPUs (AMD EPYC), summing to 9.0 min.", "Our DFT code, r²SCAN relaxation in a fixed cell, 4 runs (48 atoms, 3×3×3 k-mesh): from 40 s (4 steps) to 62 s (9 steps) on 16 vCPUs (AMD EPYC), summing to 3.3 min.", "Together these used 3.3 vCPU-hours.", "Its runs, timed or not, include those on the perfect crystal, but not any shared ones behind its elements' energies and its competing phases."]}}